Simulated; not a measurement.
{"formula": "C12H19NOZn", "space_group": "P-1", "property": "relaxed structure and formation energy", "method": {"name": "r²SCAN+rVV10", "program": "dft", "known_error": "On molecular and organic crystals with hydrogen in our tests, none with a Hubbard U, it put 14 formation energies 0.1 eV per atom below their measured enthalpies, and made volumes 5% too small, on average. Its competing phases and elements may have used any of our builds. Put on one zero, their energies agreed within 0.13 meV per atom in nine of ten, but about one magnetic run in fifty ended in another state."}, "notes": ["The hull is built from a list of measured and predicted phases of these elements, in the same method. Most of those were relaxed by a learned potential and then loosely by DFT, which in a few left the potential's cell as it was.", "The formation energy leaves out zero-point energy, which matters with so much hydrogen.", "The cohesive energy is relative to free atoms, and not to free molecules.", "An organic compound can lie far above the hull and still keep, since its bonds change only over high barriers.", "The groups are judged by their atoms' distances, and leave out bonds to metals.", "A label such as H1 counts that element's sites, in the structure's order.", "The formation energy is relative to N₂ molecules, H₂ molecules, hcp Zn, graphite and O₂ molecules.", "Our list of phases has no other structure of this formula, so none was compared.", "In a crystal of molecules, the gap in r²SCAN+rVV10 was typically 35 to 45% narrower than by G₀W₀ in our tests."], "values": {"formation_energy_eV_per_atom": -0.171, "energy_above_hull_meV_per_atom": 121, "cohesive_energy_eV_per_atom": 4.47, "band_gap_eV": 2.53, "gap_is_direct": false, "least_direct_gap_eV": 2.58, "density_g_per_cm3": 1.49, "volume_Å3_per_atom": 8.48, "magnetic_order": "none", "covalent_groups_of_non_metals_per_formula_unit": {"C10H14NO": 1, "C2H5": 1}, "dimensions_of_bonding": 0, "is_polar": false, "nearest_neighbours_Å": {"H–C": 1.08, "N–C": 1.35, "C–O": 1.41, "Zn–C": 1.97}, "neighbours": {"N": "2 C at 1.35 Å (120° apart) and 1 Zn at 2.12 Å", "H1, H2, H3, H4, H5, H6, H7, H8, H9, H10, H11, H12, H13, H14, H15, H16, H17, H18 and H19": "1 C at 1.08 to 1.10 Å", "Zn": "1 C at 1.97 Å, 2 O at 2.00 and 2.05 Å and 1 N at 2.12 Å [ZnCO₂N, with angles of 84 to 129°]", "C1, C4 and C5": "1 H at 1.08 Å and 2 C at 1.38 to 1.39 Å (C–C–C 119°)", "C2 and C6": "1 N at 1.35 Å and 2 C at 1.39 to 1.49 Å", "C3, C8, C9 and C12": "3 H at 1.09 to 1.10 Å and 1 C at 1.49 to 1.53 Å", "C7": "2 H at 1.10 Å (105° apart), 1 C at 1.53 Å and 1 Zn at 1.97 Å (C–C–Zn 111°)", "C10": "2 H at 1.09 and 1.10 Å (108° apart) and 2 C at 1.49 and 1.55 Å (C–C–C 115°)", "C11": "1 O at 1.41 Å and 3 C (1 at 1.52, 1 at 1.53 and 1 at 1.55 Å)", "O": "1 C at 1.41 Å and 2 Zn at 2.00 and 2.05 Å"}, "shortest_distances_of_other_pairs_Å": {"Zn–Zn": 3.0}, "lowest_mixture_of_other_formulas": [{"formula": "CH4", "space_group": "I-43m", "share_of_atoms": 0.588, "formation_energy_eV_per_atom": -0.258, "structure_is_from": "the Materials Project"}, {"formula": "C", "share_of_atoms": 0.235}, {"formula": "NH3", "space_group": "P2_13", "share_of_atoms": 0.118, "formation_energy_eV_per_atom": -0.365, "structure_is_from": "the Materials Project"}, {"formula": "ZnO", "space_group": "P6_3mc", "share_of_atoms": 0.059, "formation_energy_eV_per_atom": -1.665, "structure_is_from": "the Materials Project"}], "energy_above_that_mixture_meV_per_atom": 121}, "structure": {"cell": {"a": 8.887, "b": 8.949, "c": 9.297, "alpha": 96.12, "beta": 114.89, "gamma": 114.07}, "sites": [["N", "2i", 0.1796, 0.4323, 0.2183], ["H", "2i", 0.0086, 0.2752, 0.7471], ["H", "2i", 0.0647, 0.1524, 0.3131], ["H", "2i", 0.1127, 0.788, 0.7492], ["H", "2i", 0.1303, 0.9288, 0.1218], ["H", "2i", 0.1352, 0.0049, 0.4293], ["H", "2i", 0.1543, 0.9761, 0.883], ["H", "2i", 0.1694, 0.2489, 0.6221], ["H", "2i", 0.1752, 0.5381, 0.6559], ["H", "2i", 0.19, 0.6915, 0.5546], ["H", "2i", 0.2547, 0.5839, 0.9254], ["H", "2i", 0.2938, 0.9636, 0.5894], ["H", "2i", 0.299, 0.1925, 0.79], ["H", "2i", 0.3414, 0.0213, 0.4302], ["H", "2i", 0.3409, 0.7672, 0.3352], ["H", "2i", 0.3965, 0.4105, 0.7931], ["H", "2i", 0.4048, 0.8113, 0.1819], ["H", "2i", 0.4268, 0.8451, 0.8711], ["H", "2i", 0.4512, 0.1263, 0.2409], ["H", "2i", 0.4625, 0.2783, 0.136], ["Zn", "2i", 0.3347, 0.52, 0.4847], ["C", "2i", 0.0197, 0.7946, 0.0477], ["C", "2i", 0.042, 0.2667, 0.1221], ["C", "2i", 0.0463, 0.8443, 0.7957], ["C", "2i", 0.0579, 0.3189, 0.88], ["C", "2i", 0.1946, 0.4906, 0.9786], ["C", "2i", 0.2523, 0.5442, 0.148], ["C", "2i", 0.2719, 0.6344, 0.6264], ["C", "2i", 0.2859, 0.0448, 0.5098], ["C", "2i", 0.3124, 0.2747, 0.7121], ["C", "2i", 0.3936, 0.7281, 0.2592], ["C", "2i", 0.4035, 0.2377, 0.6163], ["C", "2i", 0.4537, 0.7753, 0.7882], ["O", "2i", 0.4152, 0.3414, 0.5132]], "relaxed_in": "r²SCAN+rVV10", "before_relaxation": {"source": "a measured one from the Crystallography Open Database", "space_group": "P1", "cell": {"a": 9.172, "b": 9.292, "c": 9.343, "alpha": 113.97, "beta": 96.37, "gamma": 115.25}, "sites": [["N", "1a", 0, 0, 0], ["N", "1a", 0.1331, 0.6339, 0.5522], ["H", "1a", 0.0091, 0.5798, 0.8428], ["H", "1a", 0.0127, 0.6169, 0.1214], ["H", "1a", 0.1272, 0.0198, 0.4331], ["H", "1a", 0.1336, 0.0532, 0.7022], ["H", "1a", 0.1613, 0.4016, 0.9693], ["H", "1a", 0.2672, 0.0413, 0.3428], ["H", "1a", 0.276, 0.8106, 0.0072], ["H", "1a", 0.2949, 0.6071, 0.1195], ["H", "1a", 0.297, 0.3329, 0.6369], ["H", "1a", 0.331, 0.1778, 0.1107], ["H", "1a", 0.3425, 0.8812, 0.4956], ["H", "1a", 0.3572, 0.5029, 0.9807], ["H", "1a", 0.3685, 0.2293, 0.9702], ["H", "1a", 0.4075, 0.2371, 0.6297], ["H", "1a", 0.4287, 0.7617, 0.4882], ["H", "1a", 0.4349, 0.3607, 0.5443], ["H", "1a", 0.4811, 0.9321, 0.8776], ["H", "1a", 0.5089, 0.9628, 0.6465], ["H", "1a", 0.5294, 0.6487, 0.3403], ["H", "1a", 0.5347, 0.4703, 0.3151], ["H", "1a", 0.5542, 0.1081, 0.3638], ["H", "1a", 0.5791, 0.5442, 0.1886], ["H", "1a", 0.5956, 0.969, 0.232], ["H", "1a", 0.5983, 0.1327, 0.2112], ["H", "1a", 0.6059, 0.7342, 0.9404], ["H", "1a", 0.6688, 0.6858, 0.6654], ["H", "1a", 0.6923, 0.2865, 0.0144], ["H", "1a", 0.7309, 0.6649, 0.9761], ["H", "1a", 0.7345, 0.4061, 0.9242], ["H", "1a", 0.7686, 0.8633, 0.1089], ["H", "1a", 0.7801, 0.4119, 0.5942], ["H", "1a", 0.7904, 0.1472, 0.5778], ["H", "1a", 0.8025, 0.4615, 0.4499], ["H", "1a", 0.8287, 0.2946, 0.9202], ["H", "1a", 0.8302, 0.8166, 0.5449], ["H", "1a", 0.8406, 0.0297, 0.4353], ["H", "1a", 0.8786, 0.6005, 0.2184], ["H", "1a", 0.9834, 0.2356, 0.5786], ["Zn", "1a", 0.0435, 0.4677, 0.2805], ["Zn", "1a", 0.0961, 0.1659, 0.267], ["C", "1a", 0.0267, 0.5632, 0.6199], ["C", "1a", 0.0575, 0.005, 0.7538], ["C", "1a", 0.0866, 0.6327, 0.7946], ["C", "1a", 0.1086, 0.0662, 0.9203], ["C", "1a", 0.2138, 0.1054, 0.4073], ["C", "1a", 0.2414, 0.7644, 0.8904], ["C", "1a", 0.2805, 0.4875, 0.0454], ["C", "1a", 0.2912, 0.7696, 0.6436], ["C", "1a", 0.2937, 0.2185, 0.0386], ["C", "1a", 0.3249, 0.4099, 0.151], ["C", "1a", 0.3503, 0.2738, 0.5688], ["C", "1a", 0.3633, 0.8413, 0.8154], ["C", "1a", 0.4022, 0.8506, 0.5616], ["C", "1a", 0.5073, 0.5282, 0.2577], ["C", "1a", 0.6234, 0.0969, 0.2918], ["C", "1a", 0.7253, 0.7725, 0.9898], ["C", "1a", 0.7813, 0.7894, 0.7324], ["C", "1a", 0.7826, 0.3649, 0.9874], ["C", "1a", 0.8187, 0.2264, 0.4012], ["C", "1a", 0.8335, 0.8571, 0.9037], ["C", "1a", 0.8472, 0.4222, 0.5191], ["C", "1a", 0.8621, 0.1533, 0.5076], ["C", "1a", 0.877, 0.8595, 0.66], ["C", "1a", 0.9271, 0.5331, 0.1493], ["O", "1a", 0.2181, 0.3945, 0.2512], ["O", "1a", 0.9194, 0.2364, 0.2988]]}}, "measured": ["The calculation began from the structure of COD 4078425 (Wang et al., Organometallics, 2012, doi:10.1021/om300113p)."], "notes_on_the_results": {"notes": ["DFT reaches this structure both by itself and after a learned potential has taken the relaxation's first steps. No distortion of lower symmetry was looked for, except any that an order of spins or orbitals brings, so the crystal may be unstable against one.", "Its volume ends 7% smaller than in the measured structure from which it began. The calculation leaves out thermal and zero-point expansion.", "The crystal's relaxation began in space group P1 with 68 atoms in the primitive cell, and ended within 0.03 Å of the higher symmetry of space group P-1.", "Through its 1 N and 2 O, Zn shares an edge with 1 Zn. That count leaves out C.", "The strongest bonds, judged by their lengths, form separate Zn₂C₂₄O₂N₂H₃₈ groups, and the shortest contact between those is H–H at 2.15 Å. Between atoms other than H it is C–C at 3.36 Å.", "No moments survive from a start with parallel spins.", "The band gap is indirect, from the zone-boundary point k = (0.5, 0, 0) to Γ. The least direct gap lies at a point near k = (0.37, 0.04, −0.27). Here k is in the reciprocal axes of the conventional cell."]}, "run_times": {"relaxation_and_ground_state": ["The learned potential PET-MAD, first guess at the structure, which DFT may not use (68 atoms): 84 s on 4 vCPUs (AMD EPYC).", "r²SCAN+rVV10 single point, 2 runs (68 atoms, 3×3×3 k-mesh, spin-polarised): 34 to 42 s each on 16 vCPUs (Intel Xeon).", "r²SCAN+rVV10 relaxation, 4 runs (68 atoms): from 19 s (3×3×3 k-mesh, 2 steps) to 74 s (3×3×3 k-mesh, 14 steps) on 16 vCPUs (AMD EPYC), summing to 2.7 min.", "r²SCAN+rVV10 single point with band energies, 3 runs (68 atoms, 3×3×3 k-mesh): from 22 s (bands at 15 k-points) to 58 s (bands at 107 k-points) on 16 vCPUs (AMD EPYC), summing to 1.9 min.", "Together these used 99 vCPU-minutes."]}}